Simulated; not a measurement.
{"material": "amorphous SiO₂/largely crystalline HfO₂ with an oxide layer of 75% Ti and 25% Hg", "family": "dipole layers between amorphous silica and largely crystalline hafnia", "design": {"dopant": "Ti", "codopant": "Hg", "share": 25}, "added_cations_1e14_per_cm2": {"Hg": 1.81, "Ti": 5.44}, "method": "Learned potentials made this structure. NEP89 quenched the two films, and PET-MAD relaxed them, and then, with every mass set to 25 u, melted the middle of the stack at 5000 K, held it at 3200 K for 4.5 ps, cooled it to 1400 K in 9 ps and then to 100 K, and relaxed it. r²SCAN at 500 eV (PAW, Γ point, dipole correction) then relaxed it for up to 12 steps, towards 0.12 eV/Å. Atoms tagged 0 stayed where the potentials put them, and those tagged 2 moved as one body. The undoped stacks' and crystalline oxides' values were calculated beforehand in the DFT code, with the same PAW files. A threshold shift is the vacuum step of a blank, which is the same stack with a layer of HfO₂, less this stack's.", "check_against_measurements": "This method missed its check: for six elements, differences between mean shifts were 0.32 V off, where 0.25 was allowed and predicting no change gives 0.44. That supports a large change's direction, and not its size. The other quantities are unchecked. No measured shift was compared for Hg. Measured with Ti alone, in other stacks: about +0.25 V for 1 nm of its oxide (Maeng et al., Applied Physics Letters 96, 082905, 2010).", "limits": "There is no silicon channel, gate metal or fixed charge, and the layer was put at the interface by hand. The potentials have no explicit long-range electrostatics. PET-MAD's energies favour large dipoles more than r²SCAN's do, so it probably exaggerates differences between layers. The slab's free faces can set its gap. The melt's height is fixed by an assumed volume for each oxide, which the added thickness mostly repeats.", "note": "This is one small glass. Its step scatters from glass to glass by 0.6 to 1.2 V, depending on the layer, so only the mean of many is a prediction. A state's shares are as the DFT code divides it among the atoms, and another division would give other shares.", "zero_of_the_shifts": "The blank only adds HfO₂ to HfO₂, which should shift nothing, yet its vacuum step lies 0.26 ± 0.05 V from that of the stack with no layer, for an unknown cause. So the zero of these shifts is unsure by about that much, and those from the blank were mostly more negative than the measured ones.", "threshold_shift_of_all_cells_V": {"mean": -0.39, "standard_error": 0.068, "cells": 112, "mean_from_the_stack_with_no_layer": -0.12}, "left_out_of_the_mean_because": "the gap was under 0.2 eV", "r2SCAN": {"vacuum_step_hafnia_less_silica_eV": -0.598, "slab_gap_eV": 0.004, "highest_filled_state_shares": {"Si": 0.0, "O": 0.82, "Hf": 0.03, "Ti": 0.01, "Hg": 0.14}, "lowest_empty_state_shares": {"Si": 0.01, "O": 0.52, "Hf": 0.01, "Ti": 0.01, "Hg": 0.45}, "threshold_shift_V": -1.319, "largest_force_left_eV_per_angstrom": 0.064, "dopants": {"Hg": {"effective_coordination_number": 4.25, "oxygen_bond_angstrom": 2.442, "share_of_its_oxygens_on_Si": 0.91, "share_of_its_oxygens_on_Hf": 0.09}, "Ti": {"effective_coordination_number": 4.6, "oxygen_bond_angstrom": 1.888, "share_of_its_oxygens_on_Si": 0.22, "share_of_its_oxygens_on_Hf": 0.74}}, "Si_O_Si_bridges": 43, "oxygens_on_one_Si": 10, "O_O_bonds": 0}, "structure_from_the_learned_potentials": {"cell_angstrom": [10.5, 10.5, 29.0], "elements": "Si Si O O Si O Si O O O O O Si O O O Si O O O O Si O O Si O O O O O Si O O O O O O Si O O Si O O O Si O O O O O O Si O Si O O O Si O Si Si O Si Si Si Si Si O Si O Si O O O O Hf O Hf O O Hf O O Hf Hf Hf O Hf Hf O Hf O O O O O O O O Hf Hf O O O Hf Hf O Hf O O O O O Hf O O Hf Hf O O O Hf O O O O O Hf O O O Hf Hf O O O O Hf Hf Hf O O O O O O Ti O O Ti O Hg O O O Ti O O O O O O Ti Ti Hg Ti", "tags": "1110110010101001010011110011100110001110111001110010000001111010000001102221222211111211211112222121222122122211211222111121112111222122112121211111111111111111111111", "positions_angstrom": [[1.805, 7.92, 15.003], [8.654, 6.212, 12.821], [9.297, 7.812, 9.993], [8.092, 8.083, 7.792], [0.184, 2.72, 9.126], [8.803, 7.774, 12.463], [3.524, 4.917, 7.817], [3.116, 3.634, 6.873], [1.779, 9.886, 10.209], [4.098, 6.416, 5.326], [4.226, 3.251, 11.42], [0.769, 2.7, 5.896], [1.051, 10.44, 14.022], [2.774, 8.664, 6.295], [2.64, 6.227, 7.458], [7.702, 1.574, 9.758], [5.498, 5.743, 5.958], [0.202, 4.136, 9.876], [1.29, 6.825, 5.37], [4.812, 10.078, 5.89], [4.135, 8.488, 10.342], [4.55, 4.638, 10.621], [9.965, 5.647, 13.572], [3.822, 0.592, 10.883], [6.309, 0.128, 6.084], [5.06, 5.32, 7.464], [5.352, 8.188, 12.686], [4.343, 6.03, 11.43], [3.48, 4.631, 9.394], [6.863, 2.955, 7.527], [2.055, 2.389, 6.853], [5.19, 2.026, 9.307], [1.284, 8.818, 13.7], [10.346, 6.828, 7.711], [1.585, 2.335, 8.411], [8.13, 5.674, 8.805], [5.246, 0.038, 15.173], [7.597, 0.952, 11.301], [6.104, 1.408, 11.779], [6.619, 6.899, 5.902], [0.736, 0.28, 11.106], [0.083, 1.491, 10.218], [6.479, 7.097, 10.471], [3.594, 10.123, 8.325], [2.75, 7.057, 6.065], [8.301, 5.394, 11.444], [6.111, 4.543, 10.165], [7.631, 9.812, 11.08], [6.418, 1.572, 5.324], [9.166, 7.465, 5.47], [10.128, 9.71, 11.47], [3.431, 10.082, 6.718], [10.021, 4.987, 5.959], [7.791, 7.989, 6.184], [2.642, 0.963, 6.354], [6.151, 4.342, 5.35], [6.517, 0.387, 7.669], [5.087, 7.514, 11.27], [10.054, 0.197, 14.679], [3.374, 9.87, 9.917], [4.836, 1.829, 10.887], [9.66, 3.036, 7.88], [7.271, 5.668, 10.218], [9.029, 7.041, 8.631], [10.364, 6.546, 6.1], [6.956, 3.012, 5.894], [6.589, 1.735, 8.554], [8.534, 3.008, 5.497], [9.867, 3.431, 6.305], [7.622, 5.086, 16.221], [8.872, 8.779, 11.232], [7.341, 9.453, 5.631], [5.817, 7.404, 23.669], [8.209, 9.153, 21.662], [3.009, 0.403, 23.617], [5.749, 1.773, 16.077], [5.488, 2.154, 21.858], [9.626, 0.4, 22.147], [5.816, 0.404, 23.67], [2.959, 9.155, 21.66], [8.584, 9.057, 19.251], [8.067, 3.752, 18.628], [3.851, 9.279, 17.808], [0.632, 1.83, 19.718], [9.291, 9.042, 16.083], [6.96, 9.153, 23.247], [1.564, 7.678, 19.55], [4.247, 2.114, 18.888], [4.375, 7.404, 22.143], [0.66, 8.303, 16.094], [2.825, 9.19, 19.572], [7.579, 3.378, 13.923], [9.289, 0.656, 19.862], [5.488, 5.653, 21.857], [2.959, 2.155, 21.66], [0.567, 0.4, 23.673], [2.959, 5.657, 21.661], [3.971, 1.34, 16.97], [8.257, 3.904, 23.621], [8.095, 5.634, 18.032], [1.712, 5.651, 23.248], [5.816, 3.905, 23.671], [0.237, 9.152, 21.86], [1.959, 6.298, 14.896], [6.962, 5.653, 23.248], [1.712, 2.151, 23.248], [8.706, 7.732, 17.59], [6.961, 2.152, 23.248], [0.567, 3.902, 23.676], [3.007, 3.903, 23.616], [5.181, 6.025, 14.896], [4.374, 4.044, 17.616], [8.208, 2.155, 21.663], [6.091, 7.869, 14.541], [3.962, 6.554, 17.363], [3.008, 7.404, 23.619], [9.624, 7.401, 22.148], [4.376, 3.904, 22.143], [6.241, 1.753, 18.072], [10.255, 5.336, 17.95], [10.324, 2.409, 17.894], [0.593, 6.0, 19.704], [0.236, 5.651, 21.861], [2.211, 0.357, 15.088], [2.198, 5.123, 18.799], [9.442, 7.293, 20.024], [0.236, 2.152, 21.863], [3.77, 5.13, 16.049], [2.228, 2.559, 18.695], [4.173, 0.451, 20.001], [0.568, 7.401, 23.672], [1.713, 9.15, 23.247], [9.624, 3.901, 22.149], [6.672, 9.005, 19.096], [8.258, 7.404, 23.622], [8.258, 0.402, 23.62], [0.166, 3.89, 20.124], [4.254, 5.51, 19.123], [4.376, 0.405, 22.145], [8.326, 1.862, 18.092], [5.487, 9.154, 21.857], [7.29, 6.201, 13.716], [8.208, 5.656, 21.663], [4.541, 3.761, 20.078], [1.791, 4.131, 16.151], [8.842, 10.292, 17.569], [3.661, 10.144, 16.026], [5.201, 3.524, 15.241], [5.949, 8.196, 16.513], [1.093, 3.908, 17.826], [2.03, 4.088, 13.369], [1.176, 4.143, 11.58], [3.33, 8.453, 15.268], [7.879, 8.656, 14.804], [4.276, 7.5, 19.918], [5.408, 8.034, 18.161], [6.241, 6.231, 18.648], [7.877, 1.773, 15.991], [1.266, 0.751, 12.577], [8.615, 1.415, 12.462], [10.209, 3.114, 14.564], [1.421, 0.056, 19.608], [8.846, 2.05, 14.268], [6.67, 4.687, 14.785], [1.45, 7.068, 11.152], [0.825, 4.669, 14.492]]}, "structure_after_r2SCAN": {"cell_angstrom": [10.5, 10.5, 29.0], "elements": "Si Si O O Si O Si O O O O O Si O O O Si O O O O Si O O Si O O O O O Si O O O O O O Si O O Si O O O Si O O O O O O Si O Si O O O Si O Si Si O Si Si Si Si Si O Si O Si O O O O Hf O Hf O O Hf O O Hf Hf Hf O Hf Hf O Hf O O O O O O O O Hf Hf O O O Hf Hf O Hf O O O O O Hf O O Hf Hf O O O Hf O O O O O Hf O O O Hf Hf O O O O Hf Hf Hf O O O O O O Ti O O Ti O Hg O O O Ti O O O O O O Ti Ti Hg Ti", "tags": "1110110010101001010011110011100110001110111001110010000001111010000001102221222211111211211112222121222122122211211222111121112111222122112121211111111111111111111111", "positions_angstrom": [[1.582, 7.871, 14.965], [8.484, 6.212, 12.81], [9.298, 7.781, 10.011], [8.092, 8.083, 7.792], [0.19, 2.746, 9.11], [8.702, 7.774, 12.449], [3.524, 4.917, 7.817], [3.116, 3.634, 6.873], [1.675, 9.848, 10.178], [4.098, 6.416, 5.326], [4.162, 3.215, 11.396], [0.769, 2.7, 5.896], [0.79, 10.43, 13.956], [2.774, 8.664, 6.295], [2.64, 6.227, 7.458], [7.676, 1.574, 9.768], [5.498, 5.743, 5.958], [0.255, 4.168, 9.86], [1.29, 6.825, 5.37], [4.812, 10.078, 5.89], [3.978, 8.428, 10.284], [4.492, 4.6, 10.603], [9.792, 5.639, 13.548], [3.706, 0.577, 10.844], [6.309, 0.128, 6.084], [5.06, 5.32, 7.464], [5.206, 8.199, 12.586], [4.245, 5.998, 11.403], [3.431, 4.603, 9.38], [6.863, 2.955, 7.527], [2.055, 2.389, 6.853], [5.164, 1.999, 9.284], [1.023, 8.761, 13.621], [10.346, 6.828, 7.711], [1.585, 2.335, 8.411], [8.13, 5.674, 8.805], [4.976, 0.084, 15.055], [7.497, 0.913, 11.279], [5.998, 1.333, 11.745], [6.619, 6.899, 5.902], [0.637, 0.282, 11.052], [0.032, 1.52, 10.192], [6.368, 7.086, 10.388], [3.594, 10.123, 8.325], [2.75, 7.057, 6.065], [8.182, 5.41, 11.422], [6.044, 4.527, 10.131], [7.528, 9.776, 11.023], [6.418, 1.572, 5.324], [9.166, 7.465, 5.47], [10.016, 9.722, 11.421], [3.431, 10.082, 6.718], [10.021, 4.987, 5.959], [7.791, 7.989, 6.184], [2.642, 0.963, 6.354], [6.151, 4.342, 5.35], [6.517, 0.387, 7.669], [4.975, 7.484, 11.19], [9.808, 0.145, 14.603], [3.277, 9.847, 9.884], [4.752, 1.79, 10.846], [9.66, 3.036, 7.88], [7.192, 5.666, 10.164], [9.029, 7.041, 8.631], [10.364, 6.546, 6.1], [6.956, 3.012, 5.894], [6.589, 1.735, 8.554], [8.534, 3.008, 5.497], [9.867, 3.431, 6.305], [7.274, 5.065, 16.235], [8.775, 8.765, 11.202], [7.341, 9.453, 5.631], [5.029, 7.359, 23.512], [7.422, 9.108, 21.505], [2.222, 0.358, 23.46], [5.425, 1.788, 15.996], [4.7, 2.108, 21.701], [8.839, 0.355, 21.99], [5.029, 0.359, 23.512], [2.172, 9.109, 21.503], [8.119, 9.018, 19.081], [7.688, 3.751, 18.691], [3.439, 9.232, 17.662], [0.261, 1.798, 19.681], [9.021, 9.042, 16.012], [6.173, 9.108, 23.09], [0.973, 7.709, 19.334], [3.866, 2.076, 18.76], [3.587, 7.358, 21.986], [0.416, 8.265, 16.009], [2.317, 9.163, 19.371], [7.385, 3.424, 13.812], [8.765, 0.644, 19.78], [4.7, 5.608, 21.7], [2.171, 2.109, 21.503], [-0.22, 0.355, 23.516], [2.171, 5.612, 21.503], [3.644, 1.314, 16.843], [7.47, 3.859, 23.464], [7.729, 5.624, 18.075], [0.925, 5.605, 23.09], [5.029, 3.859, 23.514], [-0.55, 9.107, 21.702], [1.752, 6.27, 14.75], [6.174, 5.608, 23.091], [0.925, 2.106, 23.09], [8.346, 7.732, 17.448], [6.174, 2.107, 23.091], [-0.221, 3.856, 23.518], [2.22, 3.858, 23.458], [4.945, 6.005, 14.772], [4.039, 3.985, 17.471], [7.421, 2.109, 21.506], [5.868, 7.852, 14.449], [3.622, 6.495, 17.178], [2.221, 7.359, 23.462], [8.837, 7.356, 21.991], [3.588, 3.859, 21.986], [5.864, 1.756, 18.013], [9.854, 5.308, 17.917], [9.915, 2.401, 17.876], [0.186, 5.942, 19.67], [-0.551, 5.606, 21.704], [1.936, 0.305, 15.026], [1.813, 5.171, 18.692], [8.845, 7.153, 19.86], [-0.551, 2.106, 21.705], [3.485, 5.065, 15.869], [1.834, 2.529, 18.576], [3.536, 0.418, 19.851], [-0.219, 7.356, 23.515], [0.926, 9.105, 23.089], [8.837, 3.856, 21.991], [6.216, 9.026, 18.916], [7.47, 7.358, 23.465], [7.471, 0.357, 23.463], [-0.037, 3.848, 19.981], [3.902, 5.464, 18.959], [3.589, 0.36, 21.987], [7.935, 1.84, 18.08], [4.7, 9.109, 21.7], [7.116, 6.216, 13.689], [7.421, 5.61, 21.505], [3.931, 3.727, 19.95], [1.473, 4.158, 16.118], [8.471, 10.291, 17.459], [3.413, 10.11, 15.91], [4.942, 3.521, 15.094], [5.551, 8.229, 16.379], [0.701, 3.873, 17.794], [1.89, 3.992, 13.425], [1.144, 4.121, 11.604], [3.098, 8.429, 15.108], [7.62, 8.68, 14.732], [3.667, 7.444, 19.753], [4.98, 8.014, 18.004], [5.833, 6.26, 18.577], [7.545, 1.815, 15.935], [1.127, 0.725, 12.539], [8.48, 1.381, 12.455], [9.972, 3.08, 14.54], [0.875, -0.016, 19.239], [8.546, 2.073, 14.24], [6.423, 4.694, 14.732], [1.338, 7.276, 11.77], [0.591, 4.578, 14.48]]}, "run_times": ["melt and quench of 2 cells with the learned potential PET-MAD, 64 runs (166 atoms): 3,304 to 5,383 s each on 4 vCPUs (AMD EPYC, Intel Xeon).", "r²SCAN relaxation, 123 runs (166 atoms): 114 to 1,283 s each on 16 vCPUs (AMD EPYC, Intel Xeon).", "HSE06 single point, 4 runs (166 atoms): 434 to 530 s each on 16 vCPUs (AMD EPYC)."]}